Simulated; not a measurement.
{"formula": "AuZr4S8", "space_group": "F-43m", "property": "Mössbauer parameters", "of": {"nucleus": "197Au"}, "method": {"name": "r²SCAN", "program": "dft", "known_error": "In our tests on ten salts, and no alloy, its splittings missed the measured ones by 0.4 mm/s on average, and by as much where they were small."}, "notes": ["The parameters are for atoms at rest. They are calculated with harder PAW data than usual. Velocities are for the γ ray of 77.3 keV.", "The line was fitted to shifts from −1.47 to +2.45 mm/s, so one outside that range may be further off.", "The values leave out spin–orbit coupling."], "structure": {"cell": {"a": 10.595}, "sites": [["Au", "4a", 0, 0, 0], ["Zr", "16e", 0.3778, 0.3778, 0.3778], ["S", "16e", 0.1331, 0.1331, 0.1331], ["S", "16e", 0.6198, 0.6198, 0.6198]], "relaxed_in": "r²SCAN", "starting_structure": "a guess, made by putting other elements into another crystal's structure, and relaxing or resizing it with learned potentials"}, "values": {"sites": {"Au": {"isomer_shift_mm_per_s": null, "quadrupole_splitting_mm_per_s": 0}}}, "ground_state": {"method": "r²SCAN", "program": "dft", "energy_above_hull_meV_per_atom": 70, "magnetic_order": "none"}, "notes_on_the_results": {"notes": ["At Au the isomer shift comes out as −2.19 mm/s.", "By Löwdin's projections, Au's d orbitals hold 9.72 electrons. These counts move charge from anions to cations, so they compare only between sites with like neighbours, and to about 0.03 electron.", "The isomer shift is against a source in Pt, from the density at the nucleus by a straight line that is fitted to the measured shifts of 12 sites. It misses those by nearly a fifth of their range, so the shift isn't given as a value.", "The remaining notes are on the crystal's structure and ground state.", "The ground state's Fermi level lies about 0.6 eV above a gap of about 0.6 eV, with 1 electron between them for every 13 atoms."]}, "run_times": {"this_property": ["r²SCAN single point with electric field gradients, 2 runs (13 atoms, 800 eV cutoff): 37 s (7×7×7 k-mesh) and 83 s (9×9×9 k-mesh) on 4 vCPUs (AMD EPYC).", "r²SCAN single point (13 atoms, 7×7×7 k-mesh): 18 s on 4 vCPUs (AMD EPYC).", "Together these used 9.2 vCPU-minutes."]}}